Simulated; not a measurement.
{"material": "amorphous Al₇₅Si₂₅ oxide", "nominal_atomic_percent": {"Al": 28.57, "O": 61.9, "Si": 9.52}, "how_its_cells_were_made": "The learned potential PET-MAD-S 1.6 cooled 6 melts of about 98 atoms (starting temperature 3600 to 4400 K) at 78 to 96 K/ps, with its pressure corrected to DFT's, to 45% of their starting temperature, and then to 300 K in a few ps. VASP, in r²SCAN+rVV10 without spin, then relaxed each glass's atoms and volume at 0 K. Springs kept the hot anions from pairing. So fast a quench leaves more disorder than a real glass has, and the composition may really crystallise or unmix.", "cell": "Number 3 of 6. One cell's values scatter about the glass's.", "atoms_in_the_cell": {"Al": 28, "O": 60, "Si": 9}, "structure": {"method": "A learned potential's quench, last relaxed in r²SCAN+rVV10 by our DFT code.", "cubic_cell_side_angstrom": 10.308, "positions_angstrom": {"Al": [[2.79, 6.01, 2.51], [8.13, 9.93, 4.48], [1.06, 0.84, 2.09], [9.33, 2.72, 2.23], [4.67, 3.81, 4.33], [7.75, 5.91, 0.38], [8.59, 2.52, 9.8], [9.83, 3.68, 4.9], [0.26, 5.1, 0.8], [5.46, 9.19, 5.77], [6.3, 6.12, 6.15], [9.55, 6.64, 5.87], [2.85, 0.56, 4.64], [7.89, 0.29, 7.51], [5.01, 7.29, 0.68], [0.86, 3.34, 8.82], [3.78, 8.94, 2.95], [7.98, 9.55, 9.94], [6.5, 7.56, 3.47], [2.29, 2.99, 5.76], [8.64, 7.57, 8.25], [7.07, 4.57, 3.3], [9.09, 7.21, 2.85], [2.02, 3.49, 3.07], [2.67, 6.19, 9.75], [8.56, 4.73, 7.68], [1.01, 8.56, 3.95], [6.16, 3.14, 1.24]], "O": [[7.95, 8.59, 3.38], [1.9, 10.11, 3.34], [9.41, 8.46, 9.96], [3.67, 6.1, 0.99], [7.17, 9.85, 1.11], [10.15, 7.14, 4.33], [6.88, 4.39, 7.24], [1.37, 7.22, 0.17], [5.82, 3.26, 3.04], [9.52, 0.79, 1.85], [1.26, 3.94, 4.75], [9.44, 3.39, 8.41], [8.38, 0.84, 9.32], [3.25, 0.66, 9.66], [6.03, 4.94, 4.8], [7.65, 6.24, 3.37], [1.62, 1.18, 5.83], [9.6, 0.09, 7.06], [3.8, 4.08, 6.03], [2.52, 7.63, 3.21], [7.11, 9.87, 5.9], [10.27, 7.54, 7.28], [1.5, 9.54, 8.27], [9.66, 3.53, 0.68], [1.66, 8.78, 5.65], [1.25, 4.85, 9.67], [8.72, 3.81, 3.5], [9.53, 4.91, 6.16], [5.11, 7.8, 2.43], [6.9, 4.74, 1.4], [9.26, 6.2, 1.32], [6.94, 1.73, 7.32], [7.47, 0.87, 3.5], [9.93, 10.01, 4.58], [7.55, 8.96, 8.34], [4.75, 2.9, 8.09], [0.07, 8.38, 2.22], [2.12, 3.31, 7.54], [6.68, 7.24, 0.26], [9.52, 2.15, 5.57], [5.85, 7.61, 5.08], [4.96, 2.1, 0.66], [3.45, 4.62, 3.35], [2.5, 1.88, 1.6], [4.51, 9.12, 7.21], [4.04, 10.03, 1.64], [8.53, 5.93, 9.03], [5.21, 6.59, 7.39], [3.33, 2.28, 4.38], [0.87, 1.69, 9.36], [3.63, 5.12, 8.76], [1.17, 9.91, 0.54], [7.96, 6.8, 6.64], [0.6, 2.38, 2.95], [6.97, 3.28, 9.54], [4.26, 9.79, 4.52], [4.07, 7.73, 9.54], [7.71, 2.19, 1.35], [2.58, 7.28, 7.65], [1.35, 4.97, 2.16]], "Si": [[3.76, 1.1, 0.85], [3.66, 4.0, 7.68], [1.44, 8.35, 7.18], [0.42, 8.41, 0.63], [7.86, 0.65, 1.99], [4.21, 7.71, 7.92], [10.29, 0.78, 5.81], [1.71, 0.34, 9.41], [6.36, 3.02, 8.03]]}}, "density": {"method": "The volume that VASP's r²SCAN+rVV10 gave after the learned potential's quench.", "known_error": "It was 4% from the measured density (root mean square) in 45 oxide glasses and dense films.", "g_per_cm3": 2.98}, "thermal_conductivity": {"method": "Calculated by the harmonic theory of Allen and Feldman, in r²SCAN+rVV10 without spin, by our plane-wave PAW DFT code. That relaxed the cell's atoms again at its volume, to 0.003 eV/Å, and found its force constants by perturbation theory, at 500 eV and Γ. They were interpolated to 4×4×4 wavevectors, with the long-ranged forces of the Born charges. A mode's diffusivity sums its couplings to the others by the heat flux, and we gave that sum's delta function a Gaussian's standard deviation of 1.6 meV, which is four spacings of the lower half of the modes. The modes have Bose–Einstein statistics, and the structure is frozen at every temperature. Anharmonicity, the long free paths of sound waves, any electrons' heat and a film's interfaces are left out.", "known_error": "It usually reads low, and it failed its check on films. For about 55 bulk oxide glasses at room temperature, it gave a median 0.8 of the measured value, and 0.65 to 1.1 for eight in ten. About a quarter of those were measured as diffusivities, which we multiplied by our own heat capacities. For 19 oxide and nitride films the median was 0.8 too, but that range was 0.5 to 1.6, and it predicted the changes between one laboratory's films no better than assuming none. In–Zn and In–Ga–Zn oxides read 0.45 to 0.75, and no oxide of Hf or Zr could be checked. Other temperatures are nearly unchecked, and the cold values can be much lower still, as Si₃N₄'s was at 100 K.", "at_300_k_w_per_m_k": 1.33, "along_x_y_and_z_at_300_k_w_per_m_k": [1.35, 1.31, 1.34], "by_temperature_w_per_m_k": {"100 K": 0.526, "150 K": 0.82, "200 K": 1.04, "250 K": 1.21, "300 K": 1.33, "400 K": 1.49, "500 K": 1.59, "600 K": 1.64}}, "dielectric_response": {"method": "Perturbation theory in r²SCAN+rVV10 by our DFT code, on a shifted 2×2×2 mesh, with the ions' part from the harmonic modes at Γ. One soft mode can dominate that part in a cell.", "known_error": "These weren't themselves checked against measurements. In 356 oxide cells both constants were a median 2% above those of a method in VASP, whose static constant erred by about 25% against measured oxides. That one was 1.6 to 1.8 times too high for five of nine films with much La or Zr, and only 0.4 to 0.6 of the four highest measured constants, those of Nb₂O₅, SrTa₂O₆, LaLuO₃ and a bismuth borate.", "electronic_dielectric_constant": 2.67, "static_dielectric_constant": 8.47, "mean_born_charges_e": {"Al": 2.77, "O": -1.77, "Si": 3.18}}, "run_times": ["r²SCAN+rVV10 relaxation, perturbation theory with a field and Allen–Feldman sums in our DFT code (97 atoms): 367 s on 16 vCPUs (AMD EPYC)."]}